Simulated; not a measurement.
{"formula": "Ba2RuPtGa6", "space_group": "R-3m", "property": "plasma frequency and Fermi velocity", "method": {"name": "r²SCAN", "program": "The DFT code and BoltzTraP2 26.3.1", "known_error": "In our tests on 28 metals, its plasma frequencies missed the measured ones by 13% in the median and were mostly too high, most of all in the magnets Fe and FeSn, at 1.7 and 2.6 times the measured."}, "notes": ["BoltzTraP2 interpolated the bands from 288 irreducible k-points. The sums over the Fermi surface are at 300 K, without spin–orbit coupling. The plasma frequency is Drude's, unscreened. All electrons are taken to have one mean free path λ, which isn't calculated. Correlations that make electrons heavier are left out."], "structure": {"cell": {"a": 6.609, "c": 17.684}, "sites": [["Ba", "6c", 0, 0, 0.211], ["Ru", "3a", 0, 0, 0], ["Pt", "3b", 0, 0, 0.5], ["Ga", "18h", 0.1382, 0.8618, 0.6122]], "relaxed_in": "r²SCAN", "starting_structure": "a calculated one from the Alexandria database"}, "values": {"plasma_frequency_eV": 2.54, "rms_fermi_velocity_1e5_m_per_s": 3.83, "resistivity_times_mean_free_path_1e-16_ohm_m2": 30.5, "lowest_plasma_frequency_eV": 2.18, "highest_plasma_frequency_eV": 2.7, "resistivity_times_mean_free_path_along_best_axis_1e-16_ohm_m2": 27.2, "resistivity_times_mean_free_path_along_worst_axis_1e-16_ohm_m2": 40.3}, "ground_state": {"method": "r²SCAN", "program": "dft", "energy_above_hull_meV_per_atom": 44, "magnetic_order": "none"}, "notes_on_the_results": {"notes": ["The plasma frequency is 2.70 eV in the ab plane and 2.18 along c, with a root mean square of 2.54. On their own k-mesh, these sums have 0.38 states per eV and atom at the Fermi level.", "The resistivity times λ is 27.2 × 10⁻¹⁶ Ω m² in the ab plane and 40.3 along c, with a harmonic mean of 30.5."]}, "run_times": {"this_property": ["r²SCAN single point with band energies (10 atoms, 6×6×6 k-mesh, bands at 44 k-points): 22 s on 4 vCPUs (AMD EPYC).", "r²SCAN single point with band energies, 4 runs (10 atoms, 6×6×6 k-mesh): from 12 s (bands at 111 k-points) to 19 s (bands at 320 k-points) on 16 vCPUs (AMD EPYC), summing to 58 s.", "BoltzTraP2, band interpolation and Boltzmann transport, 3 runs (10 atoms, 4 bands): from 3 s (44 irreducible k-points) to 3 s (288 irreducible k-points) on 4 vCPUs (AMD EPYC), summing to 9 s.", "Together these used 18 vCPU-minutes."]}}